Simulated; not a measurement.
{"formula": "La5CoIrAu2", "space_group": "Cmc2_1", "property": "plasma frequency and Fermi velocity", "method": {"name": "r²SCAN", "program": "The DFT code and BoltzTraP2 26.3.1", "known_error": "In our tests on 28 metals, its plasma frequencies missed the measured ones by 13% in the median and were mostly too high, most of all in the magnets Fe and FeSn, at 1.7 and 2.6 times the measured."}, "notes": ["BoltzTraP2 interpolated the bands from 1454 irreducible k-points. The sums over the Fermi surface are at 300 K, without spin–orbit coupling. The plasma frequency is Drude's, unscreened. All electrons are taken to have one mean free path λ, which isn't calculated. Correlations that make electrons heavier are left out.", "The remaining notes are on the crystal's structure and ground state.", "r²SCAN puts the magnetic metals Cr, Fe and Co too low in energy beside many of their compounds, so one that has been made can seem unstable, most of all where that element is among its competing phases."], "structure": {"cell": {"a": 4.465, "b": 17.721, "c": 12.513}, "sites": [["La", "4a", 0, 0.0023, 0], ["La", "4a", 0, 0.1477, 0.2622], ["La", "4a", 0, 0.1943, 0.6238], ["La", "4a", 0, 0.2059, 0.921], ["La", "4a", 0, 0.4707, 0.2515], ["Co", "4a", 0, 0.0775, 0.7777], ["Ir", "4a", 0, 0.3037, 0.2738], ["Au", "4a", 0, 0.3772, 0.5788], ["Au", "4a", 0, 0.3863, 0.9493]], "relaxed_in": "r²SCAN", "starting_structure": "a calculated one from the Alexandria database"}, "values": {"plasma_frequency_eV": 1.93, "rms_fermi_velocity_1e5_m_per_s": 2.29, "resistivity_times_mean_free_path_1e-16_ohm_m2": 32.5, "lowest_plasma_frequency_eV": 1.29, "highest_plasma_frequency_eV": 2.44, "resistivity_times_mean_free_path_along_best_axis_1e-16_ohm_m2": 20.7, "resistivity_times_mean_free_path_along_worst_axis_1e-16_ohm_m2": 66.5}, "ground_state": {"method": "r²SCAN", "program": "dft", "energy_above_hull_meV_per_atom": 95, "magnetic_order": "none"}, "notes_on_the_results": {"notes": ["The plasma frequency is 2.44 eV along a, 1.87 along c and 1.29 along b, with a root mean square of 1.93. On their own k-mesh, these sums have 0.75 states per eV and atom at the Fermi level.", "The resistivity times λ is 20.7 × 10⁻¹⁶ Ω m² along a, 34.5 along c and 66.5 along b, with a harmonic mean of 32.5."]}, "run_times": {"this_property": ["r²SCAN single point with band energies, 10 runs (18 atoms, 120 k-points): from 85 s (bands at 48 k-points) to 7.4 min (bands at 551 k-points) on 16 vCPUs (Intel Xeon), summing to 49 min.", "BoltzTraP2, band interpolation and Boltzmann transport, 5 runs (18 atoms, 11 bands): from 2 s (48 irreducible k-points) to 12 s (1,454 irreducible k-points) on 4 vCPUs (AMD EPYC), summing to 23 s.", "Together these used 13 vCPU-hours."]}}